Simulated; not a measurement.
{"formula": "Ba4Bi2N", "space_group": "I4/mmm", "property": "plasma frequency and Fermi velocity", "method": {"name": "r²SCAN+rVV10", "program": "The DFT code and BoltzTraP2 26.3.1", "known_error": "In our tests on 28 metals, its plasma frequencies missed the measured ones by 13% in the median and were mostly too high, most of all in the magnets Fe and FeSn, at 1.7 and 2.6 times the measured."}, "notes": ["BoltzTraP2 interpolated the bands from 210 irreducible k-points. The sums over the Fermi surface are at 300 K, without spin–orbit coupling. The plasma frequency is Drude's, unscreened. All electrons are taken to have one mean free path λ, which isn't calculated. Correlations that make electrons heavier are left out.", "These are the figures of the magnetic order that is given, and can change much with that order.", "The remaining notes are on the crystal's structure and ground state.", "r²SCAN+rVV10 can give a metal moments that are too large, or that the real one lacks, and can choose the wrong order."], "caution": "The crystal's structure or ground state is in some doubt; see the notes after the results.", "structure": {"cell": {"a": 5.31, "c": 18.532}, "sites": [["Ba", "4c", 0, 0.5, 0], ["Ba", "4e", 0, 0, 0.1676], ["Bi", "4e", 0, 0, 0.3611], ["N", "2a", 0, 0, 0]], "relaxed_in": "r²SCAN+rVV10", "starting_structure": "a calculated one from the Alexandria database"}, "values": {"plasma_frequency_eV": 2.25, "rms_fermi_velocity_1e5_m_per_s": 4.03, "resistivity_times_mean_free_path_1e-16_ohm_m2": 44.2, "lowest_plasma_frequency_eV": 0.73, "highest_plasma_frequency_eV": 2.71, "resistivity_times_mean_free_path_along_best_axis_1e-16_ohm_m2": 31.4, "resistivity_times_mean_free_path_along_worst_axis_1e-16_ohm_m2": 243, "spin_polarisation_of_current_percent": -66}, "ground_state": {"method": "r²SCAN+rVV10", "program": "dft", "energy_above_hull_meV_per_atom": 86, "magnetic_order": "ferromagnetic", "kind_of_order_is_decided_in_this_method": false}, "notes_on_the_results": {"notes": ["The plasma frequency is 2.71 eV in the ab plane and 0.73 along c, with a root mean square of 2.25.", "The resistivity times λ is 31.4 × 10⁻¹⁶ Ω m² in the ab plane and 243 along c, with a harmonic mean of 44.2.", "The mean plasma frequency is 0.93 eV for the majority spin and 2.05 eV for the minority spin, which add in squares. In these sums the two spins have 0.17 and 0.28 states per eV and atom, with root-mean-square velocities of 2.72 and 4.65 × 10⁵ m/s. With one relaxation time, the current's spin polarisation is 66%, in favour of the minority spin.", "The remaining notes are on the crystal's structure and ground state.", "The magnetic order is undecided, since the lowest states are too close to rank with confidence."]}, "run_times": {"this_property": ["r²SCAN+rVV10 single point with band energies, 5 runs (7 atoms, 392 k-points, spin-polarised): from 10 s (bands at 38 k-points) to 40 s (bands at 320 k-points) on 16 vCPUs, summing to 1.9 min.", "BoltzTraP2, band interpolation and Boltzmann transport, 3 runs (7 atoms, 12 bands): from 4 s (38 irreducible k-points) to 4 s (210 irreducible k-points) on 4 vCPUs (AMD EPYC), summing to 12 s.", "Together these used 32 vCPU-minutes."]}}